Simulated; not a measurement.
{"formula": "Ti2V2O7", "space_group": "P1", "property": "magnetocrystalline anisotropy and orbital moments", "method": {"name": "r²SCAN with spin–orbit coupling, in the projected form, by second variation, without the spins' canting", "program": "dft", "known_error": "Our tests hardly cover such a crystal, and so don't give its error. r²SCAN has no unique form for spins that can tilt. On 60 random magnets with small cells, in the DFT code but with older PAW data and coarser k-meshes, the spin–orbit part in its multicollinear form, which we trust less, differed from the projected form's by a median of 21%, and had the other sign for 6."}, "notes": ["These values belong to the calculated collinear order, which may well not be the real one, and another order would have others.", "An element's sites are numbered as they come in the structure.", "The remaining notes are on the crystal's structure and ground state.", "In our tests on oxides, the gap in r²SCAN with a U missed measured ones by 0.5 eV on average, and was about as often too wide as too narrow.", "r²SCAN+U can choose the wrong magnetic order, or give one to a crystal that really has none.", "With a U, an order of the d orbitals can distort a crystal far more than it really does."], "caution": "Some of these results are doubtful; see the notes after them.", "values": {"anisotropy_constant_MJ_per_m3": 0.015, "anisotropy_energy_meV_per_magnetic_atom": 0.0062, "easy_axis": "[0.47 −0.46 1]", "hard_axis": "[−0.94 1 0.90]", "direction_is_clear_of_the_known_error": false, "spin_magnetisation_T": 0.35, "orbital_moments_μB": {"spins along [0.47 −0.46 1]": {"Ti1": -0.002, "Ti2": -0.002, "V2": -0.027, "V1": -0.025}, "spins along [1 0.92 0.40]": {"Ti1": -0.001, "Ti2": -0.002, "V2": -0.021, "V1": -0.026}}}, "structure": {"cell": {"a": 5.086, "b": 5.223, "c": 5.331, "alpha": 103.14, "beta": 103.51, "gamma": 92.72}, "sites": [["Ti", "1a", 0, 0, 0], ["Ti", "1a", 0.0188, 0.2503, 0.5436], ["V", "1a", 0.4654, 0.8149, 0.5677], ["V", "1a", 0.5639, 0.4347, 0.9595], ["O", "1a", 0.1564, 0.9667, 0.3453], ["O", "1a", 0.2721, 0.5358, 0.6795], ["O", "1a", 0.2752, 0.1013, 0.8558], ["O", "1a", 0.5174, 0.6393, 0.2585], ["O", "1a", 0.7404, 0.1508, 0.6942], ["O", "1a", 0.7805, 0.699, 0.8377], ["O", "1a", 0.8527, 0.2796, 0.2024]], "relaxed_in": "r²SCAN+U (U = 1.4 eV on Ti and 1 eV on V)", "starting_structure": "a calculated one from the Alexandria database"}, "ground_state": {"method": "r²SCAN+U", "program": "dft", "energy_above_hull_meV_per_atom": 86, "magnetic_order": "ferromagnetic", "kind_of_order_is_decided_in_this_method": false}, "notes_on_the_results": {"notes": ["These values may be far off, even in sign, since it is an insulator whose V has 1 of one spin's d orbitals, and none of the other's, over 80% full.", "Spin–orbit coupling is added to the collinear state by second variation. In r²SCAN the spin moments within atomic spheres are Ti1 0.07, Ti2 0.08, V2 1.38, V1 1.40, O4 −0.22 μB. This calculation leaves out the U, so its moments and gap differ from the ground state's. Without spin–orbit coupling, and on a rough k-mesh, the gap is about 0.7 eV.", "The easiest direction comes out as [0.47 −0.46 1]. Spins along [1 0.92 0.40] cost 0.0062 meV per magnetic atom more, and along [−0.94 1 0.90], the hardest, 0.0537. The barrier between the first two is K = 0.0148 MJ/m³, to within about 0.0003 from the k-points and their smearing. K is less than semilocal functionals usually miss by in an insulator, so which direction is easier isn't settled.", "In meV per magnetic atom, the energy along [1 0.92 0.40] less that along [0.47 −0.46 1] is made of +0.0036 from spin–orbit coupling in second variation and +0.0025 from the dipolar fields between the atoms (without a sample's shape). Half the change in each element's spin–orbit energy is Ti −0.0001, V +0.0034, O +0.0003. That splits what two elements cause together equally between them, and would add up to the first part if second order were exact.", "Orbital moments are means over a site's atoms, projected on orthogonalised (Löwdin) atomic orbitals, in second variation, and positive where parallel to the atom's spin.", "The anisotropy field 2|K|/M would be 0.107 T and the hardness 0.39, but no field, magnetic hardness or energy product is given as a value, since K's sign isn't settled.", "The dipolar part is summed over the spin density of the run without spin–orbit coupling. It leaves out each atom's field on itself, taking an atom to be all the points that lie nearest to it. With touching spheres as the atoms, it would be +0.0001 meV per magnetic atom, in place of +0.0025.", "In its projected form, r²SCAN sees the spin density only along the direction that is being tested, so a tilt of the spins away from that direction has no exchange field. Symmetry lets the spins cant when they lie along some of these directions. The projected form leaves out the energy of that canting, which can exceed the whole anisotropy, and reverse its sign. Second variation in the multicollinear form, which includes canting but can also give an ion a false anisotropy, above all one of spin ½, would make the whole energy along [1 0.92 0.40] less that along [0.47 −0.46 1] −0.0069 meV per magnetic atom, in place of +0.0062, and [0.53 1 −0.21] the easiest direction.", "The finest k-mesh has 960 points, with a smearing of 0.05 eV. The directions are compared by their free energies at that smearing. The PAW data and the cutoff, of 594 eV, are the defaults of the DFT code.", "The anisotropy is for 0 K, and includes the dipolar energy. We haven't tested the orbital moments against measurements. The anisotropy belongs to the distorted crystal, and can be quite different in space group P-1, with which the relaxation began.", "The remaining notes are on the crystal's structure and ground state.", "The crystal's relaxation began in space group P-1 with 11 atoms in the primitive cell, and didn't keep that symmetry.", "The magnetic order is undecided, since the lowest states are too close to rank with confidence.", "The gap depends on the order: in r²SCAN+U and on the same k-points, another state, with opposed spins and no net moment, has a gap that is 0.15 eV wider."]}, "run_times": {"this_property": ["r²SCAN single point, 2 runs (11 atoms, spin-polarised): 29 s (100 k-points) and 31 s (120 k-points) on 4 vCPUs (Intel Xeon).", "NumPy and SciPy, dipolar sum over the spin density: 5 s on 4 vCPUs (Intel Xeon).", "r²SCAN single point with force-theorem magnetic anisotropy, continued from the converged state, 2 runs (11 atoms, 120 k-points, 960-point k-mesh for the non-self-consistent bands, spin-polarised): 5.4 to 7.7 min each on 4 vCPUs (Intel Xeon).", "Together these used 57 vCPU-minutes."]}}